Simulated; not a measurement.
{"formula": "Y3Fe5O12", "space_group": "Ia-3d", "property": "sound speeds, the Debye temperature, and rough estimates of the thermal conductivity", "method": {"name": "Christoffel's equation for sound, starting from the crystal as relaxed in rev-vdW-DF2", "program": "VASP 6.6.1", "in_general": "The elastic constants, from strained cells in the ground state's own method, give the speeds and the Debye temperature. Cahill's model gives the conductivity of a glass, and Slack's formula a rough one for the crystal, with no scattering calculated and the anharmonicity guessed from Poisson's ratio. In our test on 51 measured crystals, with r²SCAN's elastic constants, Slack's was typically off by a factor of 2.6, either way. The ground state's own program gives the stresses. Our own scripts fit the elastic constants to them, and apply the published formulas."}, "structure": {"cell": {"a": 12.331}, "sites": [["Y", "24c", 0.125, 0, 0.25], ["Fe", "16a", 0, 0, 0], ["Fe", "24d", 0.375, 0, 0.25], ["O", "96h", 0.0275, 0.0571, 0.6502]], "relaxed_in": "rev-vdW-DF2", "starting_structure": "a measured one from the Crystallography Open Database"}, "values": {"longitudinal_sound_speed_of_a_polycrystal_in_km/s": null, "shear_sound_speed_of_a_polycrystal_in_km/s": null, "Debye_mean_of_the_sound_speeds_in_km/s": null, "highest_sound_speed_in_any_direction_in_km/s": null, "lowest_sound_speed_in_any_direction_in_km/s": null, "acoustic_impedance_of_a_polycrystal_in_MRayl": null, "Debye_temperature_from_the_elastic_constants_in_K": null, "least_lattice_thermal_conductivity_at_300_K_by_Cahill's_model_in_W/(m_K)": null, "lattice_thermal_conductivity_at_300_K_by_Slack's_formula_in_W/(m_K)": null}, "notes_on_the_results": {"notes": ["Sound, from the elastic constants by VASP's rev-vdW-DF2: not settled, since a strained cell's calculation failed."]}, "run_times": {"this_calculation": ["VASP, rev-vdW-DF2 single point (80 atoms, 4×4×4 k-mesh, spin-polarised): 94 min on 32 vCPUs (AMD EPYC).", "The learned potential PET-OMat, finite-difference Hessian to precondition DFT's relaxation (80 atoms): 25 s on 4 vCPUs (AMD EPYC).", "VASP, rev-vdW-DF2 relaxation in a fixed cell for the elastic constants, unfinished (80 atoms, 4×4×4 k-mesh, spin-polarised): 10 h on 32 vCPUs (AMD EPYC).", "Together these used 370 vCPU-hours."]}}